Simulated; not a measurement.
{"formula": "K2HgZnF6", "space_group": "Fm-3m", "property": "band gap", "method": {"name": "HSE06, without phonons or spin–orbit coupling, but for the values that name the coupling", "program": "dft", "known_error": "In our tests on 31 oxides and halides of Zn, Cd, Ga, In, Ge, Sn or Sb, HSE06's gap was nearly always narrower than the measured one, by 0.55 eV on average."}, "notes": ["The change that spin–orbit coupling makes to the gap is from HSE06 made self-consistent with it."], "values": {"band_gap_eV": 3.72, "gap_type": "direct", "valence_top_at": "Γ", "conduction_bottom_at": "Γ", "least_direct_gap_eV": 3.72, "band_gap_with_spin_orbit_eV": 3.65, "least_direct_gap_with_spin_orbit_eV": 3.65}, "structure": {"cell": {"a": 8.548}, "sites": [["K", "8c", 0.25, 0.25, 0.25], ["Hg", "4a", 0, 0, 0], ["Zn", "4b", 0.5, 0.5, 0.5], ["F", "24e", 0.2654, 0, 0]], "relaxed_in": "r²SCAN", "starting_structure": "a calculated one from the Alexandria database"}, "ground_state": {"method": "r²SCAN", "program": "dft", "energy_above_hull_meV_per_atom": 25, "band_gap_eV": 2.26, "band_gap_with_spin_orbit_eV": 2.21, "magnetic_order": "none"}, "notes_on_the_results": {"notes": ["The valence bands are as high at X, to within 0.01 eV."]}, "run_times": {"this_property": ["HSE06 single point (10 atoms, 4×4×4 k-mesh): 10 s on 16 vCPUs (Intel Xeon).", "HSE06 single point with band energies (10 atoms, 3×3×3 k-mesh, bands at 1 k-point): 3 s on 16 vCPUs (AMD EPYC).", "HSE06+SOC single point with band energies (10 atoms, 3×3×3 k-mesh, bands at 1 k-point): 20 s on 16 vCPUs (AMD EPYC).", "Together these used 8.8 vCPU-minutes."]}}